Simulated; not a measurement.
{"property": "capture of carriers at a defect's level", "host": "silicon", "formula": "Si", "space_group": "Fd-3m", "defect": "N on a site of Si next to S on a site of Si", "symbol": "N_Si–S_Si", "level": "(+1/0)", "series": ["Capture at the levels of N_Si–S_Si in silicon", "Capture at the (+1/0) level of N_Si in silicon, alone and with a neighbouring defect", "Capture at the (+1/0) level of S_Si in silicon, alone and with a neighbouring defect"], "method": "Every value is calculated by DFT, and not measured, in our plane-wave PAW DFT code. Each is under its method's name: the screened hybrid HSE06; DD-r²SCAN, which is r²SCAN with a share of 1/ε∞ = 0.089 of unscreened exact exchange; the middle-range hybrid HISS; or plain r²SCAN, whose gap is too narrow. The cell has 216 sites, on r²SCAN's lattice, with a shifted 2×2×2 k-mesh and smooth cutoffs centred on 480 eV (HSE06 and HISS) and 510 eV (DD-r²SCAN and r²SCAN). Each charge's start came from a search of many sites, shapes and spins in r²SCAN and HSE06, on an earlier build. HSE06 relaxed those starts. To find two states that a downhill path joins, one charge's structure is then given the other charge and relaxed. Each method relaxed both states at those spins, and followed each along the line through the minima, with closed shells kept unpolarised. Lower electronic states were searched for at both minima's structures, and not at the other points. The points take a looser SCF tolerance than the default, which moved a test's energy by under 0.2 meV. Where the carrier leaves its orbital on the defect, the difference of the two curves is extended as a straight line. Levels have Kumagai and Oba's correction (Phys. Rev. B 89, 195205), and count from that method's own band edges. Cross-sections follow Alkauskas, Yan and Van de Walle (Phys. Rev. B 90, 075202), on each method's anharmonic curves. All take HSE06's electron–phonon coupling with the bands within 26 meV of the edge, uncorrected for the cell's charge, and a point charge's Sommerfeld factor at HSE06's harmonic mean mass. That analysis is by our own code. There is no spin–orbit coupling, dispersion term, vibrational entropy or narrowing of the gap by vibrations.", "lab_check": {"result": "This kind missed most of the marks that were set before it was compared with measurements. Only its levels passed. The figures are HSE06's, mostly for Si, Ge and GaN, and no gate oxide or silicon nitride was checked.", "levels": "Passed in HSE06 and DD-r²SCAN, and missed in the other two. 55 of 57 were found, and missed by 0.13 eV on average (10% of the gap), and by up to 0.67. DD-r²SCAN's missed by 0.13, HISS's by 0.18 and r²SCAN's by 0.28. Differences within a host missed by 0.14 eV, which is 90% of their mean size, though those over 0.2 eV had the right sign in 93% of pairs. The only three in oxides (Ga₂O₃ and ZnO) were all about 0.4 eV too shallow (34 to 71% of their depth). HSE06's gaps of GaN and AlN are 8% too narrow, and the other hybrids' 5 to 16% too wide. Oxides' gaps may be further off.", "relaxation_energies": "Missed. 20 were too large by 0.17 eV on average (53% of the measured mean), as an offset and not a factor, and the other hybrids' were larger still. In GaN about 0.07 eV of that comes from how the measured ones are defined. Changes within a host were good to 28%, and those over 0.1 eV had the right sign in 96% of pairs. Ten phonon energies were 37% too low, largely as they leave out the ions beyond the cell.", "light": "Missed. All 16 energies were too low, by 0.45 eV on average (17%; DD-r²SCAN's missed by 12% and HISS's by 11%) and by up to 1.3 in ZnO, though changes over 0.2 eV within a host all had the right sign. Ten widths in GaN were within 11% on average, but their order was unreliable.", "cross_sections": "Missed badly. 30 of 44 got a value. The 16 that release under three times their relaxation energy were off by a median factor of 10, and by up to 10⁵. The other 14 were off by a median factor of about 6,000, and by up to 10¹⁰ or more, nearly all too low, as were all 7 at attractive centres.", "barriers": "Missed. The cross-sections' own had a value for only 11, which missed by 0.02 eV on average, or as much as their size. Of the 16 classical barriers on the curves, 8 were under 0.1 eV, and the rest were 0.12 to 2.3 eV. So a high barrier or a small cross-section here doesn't show that the real capture is slow."}, "known_error": "A random sample, of 69 levels of 25 defects, was repeated in HSE06 in a cell about twice as large, at one k-point. In gaps over 2 eV the levels moved by 0.3% of the gap on average, the relaxation energies by 1.5% of their mean and the barriers by 5% of theirs. In narrower gaps those were 1.3%, 7% and 27%, the last mostly in a few cases. Cross-sections typically moved under twofold, but at worst by over 10⁵ (in Ge). By the later, fuller set of those repeats, about one in nine distances between the minima, and one in seven Huang–Rhys factors, moved by 10% or more. Searching 26 crossings in all coordinates changed their barriers by about 20% of their mean, and lowered 5 by over 0.1 eV. In a small cell, VASP's HSE06 repeated 172 sums of the two relaxation energies to 0.3% of their mean in the wider gaps, and to 0.5% in the narrower. In one more it ended in another electronic state, and was 55% higher. A barrier that rests on an extended curve is rough. Searching 61 defects again, with three times the random moves, found a lower state at 7 of their 183 stable charges (4%).", "definitions": "Q is the mass-weighted distance along the straight line from the higher charge's minimum (x = 0) to the lower's (x = 1). A charge's relaxation energy is its energy at the other's structure above its own minimum. Its phonon energy is from the cell's curvature along Q about that minimum, and its Huang–Rhys factor counts the phonons in its relaxation. A barrier on the curves is the least classical energy at which the two states meet, with the carrier at its band's edge. Tunnelling or a crossing off the line can make a real activation energy far lower, and a repulsive centre's field adds to it. Marcus's is (released − λ)²/4λ, for the mean relaxation energy λ, where the two are within twofold. A capture is inverted if it releases more than the final charge's relaxation energy. Light's energies are vertical ones, between the level and that band's edge. They're given where they lie in the gap and both charges keep the carrier on the defect, and don't show that it glows. A width is at half height, for a Gaussian. It takes one vibration along the line for all those in the cell, and so is narrower than they would give wherever soft and stiff ones both take part. A cross-section is for direct capture by many phonons alone, into one final structure, and is the coefficient over √(3kT/m), with the density-of-states mass. It leaves out capture through excited or hydrogen-like states, other vibrations, Auger capture and light, so a real one can be far larger. The carrier is taken to be in its band, though many oxides trap holes by themselves. A host's atom between the sites, with an empty site beside it, has sometimes just swung aside by about 1 Å, with its bonds whole. A small v is a vacancy.", "notes_with_values_in_HSE06_unless_they_name_another_method": ["Some of these results are doubtful; see the notes after them."], "band_gap_eV": {"HSE06": 1.14, "DD-r²SCAN": 1.15, "HISS": 1.42, "r²SCAN": 0.77}, "level_above_valence_band_eV": {"HSE06": 1.07, "DD-r²SCAN": 1.0, "HISS": 1.36, "r²SCAN": 0.71}, "distance_between_the_minima_u½Å": {"HSE06": 0.46, "DD-r²SCAN": 0.49, "HISS": 0.42, "r²SCAN": 0.43}, "longest_move_of_an_atom_Å": {"HSE06": 0.02, "DD-r²SCAN": 0.03, "HISS": 0.02, "r²SCAN": 0.02}, "states": [{"charge": 1, "net_spin_μB": 0, "structure_in_HSE06": "One S lies on a 4-fold site of Si, with 3 Si at 2.30 Å. One N lies 0.64 Å from a 4-fold site of Si, with 3 Si at 1.83 Å. Those two atoms are 3.25 Å apart.", "relaxation_energy_eV": {"HSE06": 0.02, "DD-r²SCAN": 0.02, "HISS": 0.02, "r²SCAN": 0.02}, "phonon_energy_meV": {"HSE06": 28, "DD-r²SCAN": 28, "HISS": 30, "r²SCAN": 27}, "Huang_Rhys_factor": {"HSE06": 0.69, "DD-r²SCAN": 0.81, "HISS": 0.62, "r²SCAN": 0.61}}, {"charge": 0, "net_spin_μB": 1, "structure_in_HSE06": "One S lies on a 4-fold site of Si, with 3 Si at 2.31 Å. One N lies 0.64 Å from a 4-fold site of Si, with 3 Si at 1.83 Å. Those two atoms are 3.25 Å apart.", "relaxation_energy_eV": {"HSE06": 0.02, "DD-r²SCAN": 0.02, "HISS": 0.02, "r²SCAN": 0.02}, "phonon_energy_meV": {"HSE06": 26, "DD-r²SCAN": 26, "HISS": 28, "r²SCAN": 26}, "Huang_Rhys_factor": {"HSE06": 0.65, "DD-r²SCAN": 0.76, "HISS": 0.59, "r²SCAN": 0.58}}], "electron_capture": {"reaction": "N_Si–S_Si(+1) + e⁻ → N_Si–S_Si(0)", "centre": "attractive", "energy_released_eV": {"HSE06": 0.07, "DD-r²SCAN": 0.15, "HISS": 0.06, "r²SCAN": 0.07}, "barrier_rests_on_an_extended_curve_in": "DD-r²SCAN", "barrier_on_the_curves_eV": {"HSE06": 0.07, "DD-r²SCAN": "0.2 to 0.4, by where the extension begins", "HISS": 0.04, "r²SCAN": 0.06}, "Marcus's_barrier_eV": {"HSE06": 0.04, "DD-r²SCAN": 0.19, "HISS": 0.03, "r²SCAN": 0.04}, "emitted_light_eV": {"HSE06": 0.06, "DD-r²SCAN": 0.13, "r²SCAN": 0.05}, "its_width_at_0_K_eV": {"DD-r²SCAN": 0.05}, "absorbed_light_that_frees_the_carrier_eV": {"HSE06": 0.09, "DD-r²SCAN": 0.17, "HISS": 0.08, "r²SCAN": 0.08}, "doubts_on_the_cross_section": "In HSE06 the capture releases over three times its relaxation energy, where one vibration gives far too little, and other routes usually take over.", "direct_multiphonon_cross_section_at_300_K_cm²": {"HSE06": 2e-14, "HISS": 1.8e-14, "r²SCAN": 2.1e-14}, "its_range_among_the_hybrids_in_decades": 0.0, "in_HSE06": {"coupling_eV_per_u½Å": 0.034, "coupling_taken_at": "N_Si–S_Si(+1)", "Sommerfeld_factor_at_300_K": 7.4, "coefficient_at_300_K_cm³_per_s": 4.1e-07, "cross_section_cm²": {"150 K": 2.6e-14, "450 K": 1.8e-14}, "its_activation_energy_near_300_K_eV": -0.01}}, "hole_capture": {"reaction": "N_Si–S_Si(0) + h⁺ → N_Si–S_Si(+1)", "centre": "neutral", "energy_released_eV": {"HSE06": 1.07, "DD-r²SCAN": 1.0, "HISS": 1.36, "r²SCAN": 0.71}, "barrier_on_the_curves_eV": {"HSE06": "over 2.5", "DD-r²SCAN": "over 2.5", "HISS": "over 2.5", "r²SCAN": "over 2.5"}, "Marcus's_barrier_eV": {"HSE06": "over 2.5", "DD-r²SCAN": "over 2.5", "HISS": "over 2.5", "r²SCAN": "over 2.5"}, "emitted_light_eV": {"HSE06": 1.05, "DD-r²SCAN": 0.98, "HISS": 1.34, "r²SCAN": 0.69}, "its_width_at_0_K_eV": {"HSE06": 0.06, "DD-r²SCAN": 0.06, "HISS": 0.06, "r²SCAN": 0.05}, "absorbed_light_that_frees_the_carrier_eV": {"HSE06": 1.08, "DD-r²SCAN": 1.02, "HISS": 1.38, "r²SCAN": 0.72}, "doubts_on_the_cross_section": "In HSE06 the capture releases over three times its relaxation energy, where one vibration gives far too little, and other routes usually take over.", "direct_multiphonon_cross_section_at_300_K_cm²": {"HSE06": "under 1e-24", "DD-r²SCAN": "under 1e-24", "HISS": "under 1e-24", "r²SCAN": "under 1e-24"}, "in_HSE06": {"coupling_eV_per_u½Å": 0.004, "coupling_taken_at": "N_Si–S_Si(+1)", "Sommerfeld_factor_at_300_K": 1.0}}, "agreement_between_methods": {"the_level_lies": {"in the gap's upper half": "HSE06, DD-r²SCAN, HISS and r²SCAN"}, "the_lower_barrier_on_the_curves_is": {"the electron's": "HSE06, HISS and r²SCAN"}, "the_electron's_capture_is": {"inverted": "HSE06, DD-r²SCAN, HISS and r²SCAN"}, "the_hole's_capture_is": {"inverted": "HSE06, DD-r²SCAN, HISS and r²SCAN"}, "range_of_λ_among_the_hybrids_as_percent_of_its_mean": 18}, "atoms_in_HSE06": {"orbital_that_takes_the_carrier": "By Löwdin's projections at x = 0.5 and one k-point, which can make like atoms differ, it has 7% on Si4 (mostly p), 7% on Si6 (mostly p), 6% on S1 (mostly s) and 5% on Si5 (mostly p), and 28% on the half of the atoms that is furthest from the defect.", "bonds_and_near_distances_that_change_most_Å_from_+1_to_0": ["Si7–Si4 2.367 → 2.353", "Si9–Si4 2.367 → 2.353", "Si8–Si5 2.368 → 2.354", "Si6–Si11 2.368 → 2.354", "Si12–Si5 2.368 → 2.354", "Si10–Si6 2.368 → 2.354"], "columns": "atom | place at x = 0, in Å from the defect's middle | move to x = 1, in Å | moments at x = 0 and 1, in μB", "nearest_atoms": ["S1 | 0.94 0.94 -0.94 | 0.01 0.01 -0.01 | 0.00 0.04", "N1 | -0.94 -0.94 0.94 | 0.01 0.01 -0.01 | 0.00 0.01", "Si1 | -1.80 0.42 1.80 | 0.01 0.01 -0.01 | 0.00 0.02", "Si2 | 0.42 -1.80 1.80 | 0.01 0.01 -0.01 | 0.00 0.02", "Si3 | -1.80 -1.80 -0.42 | 0.01 0.01 -0.01 | 0.00 0.02", "Si4 | 2.22 -0.48 -2.22 | 0.00 -0.02 0.00 | 0.00 0.06", "Si5 | -0.48 2.22 -2.22 | -0.02 0.00 0.00 | 0.00 0.06", "Si6 | 2.22 2.22 0.48 | 0.00 0.00 0.02 | 0.00 0.06", "Si7 | 3.46 -1.88 -0.77 | 0.00 -0.01 -0.01 | 0.00 0.01", "Si8 | -1.88 3.46 -0.77 | -0.01 0.00 -0.01 | 0.00 0.01", "Si9 | 0.77 -1.88 -3.46 | 0.01 -0.01 0.00 | 0.00 0.01", "Si10 | 3.46 0.77 1.88 | 0.00 0.01 0.00 | 0.00 0.01", "Si11 | 0.77 3.46 1.88 | 0.01 0.00 0.00 | 0.00 0.01", "Si12 | -1.88 0.77 -3.46 | -0.01 0.01 0.00 | 0.00 0.01"]}, "curves_in_HSE06": {"columns": "x | Q in u½Å | the cell's energy in eV above its own minimum, of N_Si–S_Si(+1) | of N_Si–S_Si(0). Brackets mark a point that the curve leaves out, as one charge's electrons are changing their state there or before it, and a dash one that wasn't obtained.", "points": ["-11.81 | -5.39 | 2.593 | –", "-8.61 | -3.93 | 1.396 | –", "-5.61 | -2.56 | 0.597 | (0.736)", "-2.69 | -1.23 | 0.139 | 0.232", "0.00 | 0.00 | 0.000 | 0.017", "0.50 | 0.23 | 0.005 | 0.004", "1.00 | 0.46 | 0.019 | 0.000", "3.84 | 1.75 | 0.284 | 0.142", "6.81 | 3.11 | 0.895 | 0.606", "9.79 | 4.46 | 1.852 | 1.405", "12.88 | 5.88 | 3.213 | 2.604"]}, "host_crystal": {"primitive_cell_Å": ["0.0000 2.7221 -2.7221", "-2.7221 -2.7221 0.0000", "0.0000 2.7221 2.7221"], "supercell_matrix": [[-3, -6, -3], [-3, 0, 3], [-3, 0, -3]], "nearest_image_Å": 16.3, "means_over_directions_in_HSE06": {"optical_permittivity": 11.22, "static_permittivity": 11.2}, "masses_of_one_band_and_valley_in_HSE06": {"electron": {"density_of_states": 0.32, "harmonic_mean": 0.26}, "hole": {"density_of_states": 0.57, "harmonic_mean": 0.22}}}, "notes_on_the_results": {"notes_with_values_in_HSE06_unless_they_name_another_method": ["In HSE06, DD-r²SCAN, HISS and r²SCAN the carrier's orbital reaches across much of the cell, so its values may depend on the cell's size."]}, "run_times": ["HSE06 relaxation and search for lower electronic states in our DFT code, 3 runs (216 atoms): 41 to 59 s each on one H100.", "HSE06 in our DFT code: both charges' relaxations, the points of both curves, and the searches for lower electronic states (216 atoms): 421 s on one H100.", "HSE06 relaxation of the perfect supercell, and band edges in the primitive cell, in our DFT code (216 atoms): 28 s on one H200.", "HSE06 electron–phonon couplings with the band edges in our DFT code (216 atoms): 575 s on one H100.", "DD-r²SCAN in our DFT code: both charges' relaxations, the points of both curves, and the searches for lower electronic states (216 atoms): 634 s on one H100.", "DD-r²SCAN relaxation of the perfect supercell, and band edges in the primitive cell, in our DFT code (216 atoms): 21 s on one H200.", "HISS in our DFT code: both charges' relaxations, the points of both curves, and the searches for lower electronic states (216 atoms): 454 s on one H100.", "HISS relaxation of the perfect supercell, and band edges in the primitive cell, in our DFT code (216 atoms): 29 s on one H200.", "r²SCAN in our DFT code: both charges' relaxations, the points of both curves, and the searches for lower electronic states (216 atoms): 3,411 s on 32 vCPUs (AMD EPYC 9755).", "r²SCAN relaxation of the perfect supercell, and band edges in the primitive cell, in our DFT code (216 atoms): 48 s on 32 vCPUs (AMD EPYC)."]}